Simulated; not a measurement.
{"formula": "Ag2TeS", "space_group": "P1", "property": "electric field gradients and quadrupole couplings", "method": {"name": "r²SCAN+rVV10", "program": "dft", "known_error": "In our tests on 74 crystals, 83 quadrupole couplings of various elements lay typically 10% from the measured ones, and within 25% four times in five, though small ones can be far off."}, "notes": ["The gradients are for atoms at rest. Vzz is the tensor's principal value of largest size. A coupling is the size of eQVzz/h, for the isotope's tabulated quadrupole moment Q (Stone, IAEA, INDC(NDS)-0833, 2021). A site's number counts its element's sites in the structure's order.", "Spin–orbit coupling is left out, which can move the gradients at and beside Te. In our tests it moved some heavy elements' by next to nothing, and Bi's in Bi₂Se₃ by over half.", "The remaining notes are on the crystal's structure and ground state.", "r²SCAN+rVV10 puts Cu's and Ag's filled d levels too high, so such a compound's gap is typically 0.6 to 1.1 eV too narrow, and can close."], "caution": "Some of these results are doubtful; see the notes after them.", "structure": {"cell": {"a": 6.109, "b": 5.988, "c": 6.145, "alpha": 77.91, "beta": 67.31, "gamma": 65.83}, "sites": [["Ag", "1a", 0, 0, 0], ["Ag", "1a", 0.0445, 0.5522, 0.5209], ["Ag", "1a", 0.1096, 0.4656, 0.0438], ["Ag", "1a", 0.5042, 0.296, 0.613], ["Te", "1a", 0.3062, 0.0902, 0.3846], ["Te", "1a", 0.4966, 0.6492, 0.8539], ["S", "1a", 0.7031, 0.4102, 0.1487], ["S", "1a", 0.9333, 0.9685, 0.6084]], "relaxed_in": "r²SCAN+rVV10", "starting_structure": "a calculated one from the Alexandria database"}, "values": {"sites": {"Ag1": {"Vzz_1e21_V_per_m2": 12.2, "asymmetry": 0.65}, "Ag2": {"Vzz_1e21_V_per_m2": -14.3, "asymmetry": 0.18}, "Ag3": {"Vzz_1e21_V_per_m2": -9.82, "asymmetry": 0.86}, "Ag4": {"Vzz_1e21_V_per_m2": 7.43, "asymmetry": 0.28}, "Te1": {"Vzz_1e21_V_per_m2": 72.5, "asymmetry": 0.21}, "Te2": {"Vzz_1e21_V_per_m2": 68.8, "asymmetry": 0.21}, "S1": {"Vzz_1e21_V_per_m2": 16.5, "asymmetry": 0.22, "Vzz_axis": "towards a neighbouring Te", "isotope": "33S", "quadrupole_coupling_size_MHz": 27.7, "highest_NQR_line_MHz": 14.0}, "S2": {"Vzz_1e21_V_per_m2": 17.1, "asymmetry": 0.3, "Vzz_axis": "towards a neighbouring Te", "isotope": "33S", "quadrupole_coupling_size_MHz": 28.7, "highest_NQR_line_MHz": 14.6}}}, "ground_state": {"method": "r²SCAN+rVV10", "program": "dft", "energy_above_hull_meV_per_atom": 68, "magnetic_order": "none"}, "notes_on_the_results": {"notes": ["By Löwdin's projections, S1's p orbital along the axis of Vzz holds 1.25 electrons, and the two across it 1.73 each on average; S2's p orbital along the axis of Vzz holds 1.25 electrons, and the two across it 1.75 each on average. These counts move charge from anions to cations, so they compare only between sites with like neighbours, and to about 0.03 electron. In our tests such counts followed large changes of a gradient, but not always those of about 10%.", "Where the asymmetry is near 1, Vzz's sign and axis say little.", "The remaining notes are on the crystal's structure and ground state.", "The crystal's relaxation moved far from the starting structure."]}, "run_times": {"this_property": ["r²SCAN+rVV10 single point with electric field gradients (8 atoms, 216 k-points): 28 s on 16 vCPUs (Intel Xeon).", "r²SCAN+rVV10 single point (8 atoms, 216 k-points): 32 s on 16 vCPUs (Intel Xeon).", "Together these used 16 vCPU-minutes."]}}